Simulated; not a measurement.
{"formula": "MoCo2Rh", "space_group": "Cmcm", "property": "relaxed structure and formation energy", "method": {"name": "r²SCAN", "program": "dft", "known_error": "On magnetic metals in our tests, it missed measured formation enthalpies by 0.08 eV per atom and volumes by 2% on average. Its competing phases and elements may have used any of our builds. Put on one zero, their energies agreed within 0.13 meV per atom in nine of ten, but about one magnetic run in fifty ended in another state."}, "notes": ["A learned potential took the relaxation's first steps, and DFT finished it. No distortion of lower symmetry was looked for, except any that an order of spins or orbitals brings, so the crystal may be unstable against one.", "The hull is built from a list of measured and predicted phases of these elements, in the same method. Most of those were relaxed by a learned potential and then loosely by DFT, which in a few left the potential's cell as it was.", "In our tests the cohesive energies of 22 transition metals missed by 0.4 eV per atom on average, and a compound carries its elements' errors in proportion.", "The states at the Fermi level are averaged over about 0.1 eV.", "The formation energy is relative to bcc Mo, ferromagnetic fcc Co (lower in r²SCAN than its usual form) and fcc Rh.", "Our list of phases has no other structure of this formula, so none was compared.", "r²SCAN puts the magnetic metals Cr, Fe and Co too low in energy beside many of their compounds, so one that has been made can seem unstable, most of all where that element is among its competing phases. In our tests, the formation energies of CoSb, Co₂P, Zr₂Co, HfCo₂, FeGe, FeSi and Cr₃Si lay about 0.1 to 0.2 eV per atom above measured ones, but those of Pt's alloys with Cr or Fe (CrPt₃, FePt, FePt₃ and Fe₃Pt) lay about as far below.", "r²SCAN can give a metal moments that are too large, or that the real one lacks, and can choose the wrong order."], "structure": {"cell": {"a": 5.316, "b": 8.939, "c": 4.206}, "sites": [["Mo", "4c", 0, 0.1626, 0.25], ["Co", "8g", 0.2438, 0.9213, 0.25], ["Rh", "4c", 0, 0.6619, 0.25]], "relaxed_in": "r²SCAN", "before_relaxation": {"source": "a calculated one from the Open Quantum Materials Database", "space_group": "Cmcm", "cell": {"a": 5.313, "b": 9.022, "c": 4.175}, "sites": [["Mo", "4c", 0, 0.159, 0.25], ["Co", "8g", 0.2465, 0.9203, 0.25], ["Rh", "4c", 0, 0.6616, 0.25]]}}, "values": {"formation_energy_eV_per_atom": -0.026, "energy_above_hull_meV_per_atom": 70, "cohesive_energy_eV_per_atom": 5.16, "band_gap_eV": 0.0, "states_at_fermi_level_per_eV_per_atom": 0.54, "unenhanced_sommerfeld_coefficient_mJ_per_K2_per_mol_of_atoms": 1.26, "density_g_per_cm3": 10.53, "volume_Å3_per_atom": 12.49, "magnetic_order": "antiferromagnetic", "kind_of_order_is_decided_in_this_method": true, "net_moment_μB_per_formula_unit": 0.0, "dimensions_of_bonding": 3, "is_polar": false, "nearest_neighbours_Å": {"Mo–Co": 2.52, "Co–Rh": 2.55}, "neighbours": {"Mo": "8 Co (2 at 2.52, 4 at 2.58 and 2 at 2.68 Å) and 4 Rh (2 at 2.62 and 2 at 2.66 Å) [anticuboctahedron]", "Co": "4 Mo (1 at 2.52, 2 at 2.58 and 1 at 2.68 Å), 4 Co (2 at 2.53, 1 at 2.59 and 1 at 2.72 Å) and 4 Rh (1 at 2.55, 2 at 2.61 and 1 at 2.66 Å) [anticuboctahedron]", "Rh": "8 Co (2 at 2.55, 4 at 2.61 and 2 at 2.66 Å) and 4 Mo (2 at 2.62 and 2 at 2.66 Å) [anticuboctahedron]"}, "shortest_distances_of_other_pairs_Å": {"Rh–Rh": 3.58, "Mo–Mo": 3.59}, "lowest_mixture_of_other_formulas": [{"formula": "Co", "share_of_atoms": 0.5}, {"formula": "MoRh2", "space_group": "Pnma", "share_of_atoms": 0.375, "formation_energy_eV_per_atom": -0.256, "structure_is_from": "Alexandria"}, {"formula": "Mo", "share_of_atoms": 0.125}], "energy_above_that_mixture_meV_per_atom": 70}, "run_times": {"relaxation_and_ground_state": ["The learned potential PET-OMat, first guess at the structure, which DFT may not use (8 atoms): 10 s on 4 vCPUs (AMD EPYC).", "r²SCAN single point, 2 runs (8 atoms, spin-polarised): 24 s (90 k-points) and 39 s (504 k-points, light settings) on 4 vCPUs (AMD EPYC).", "r²SCAN relaxation, 3 runs (spin-polarised, 6 steps): from 16 s (8 atoms, 360 k-points) to 25 s (16 atoms, 180 k-points) on 16 vCPUs (AMD EPYC), summing to 61 s.", "r²SCAN single point, 5 runs (8 atoms, light settings): from 10 s (504 k-points) to 27 s (504 k-points, spin-polarised) on 4 vCPUs (AMD EPYC), summing to 94 s.", "r²SCAN single point, 13 runs (spin-polarised): from 13 s (8 atoms, 504 k-points, light settings) to 54 s (16 atoms, 256 k-points, light settings) on 16 vCPUs (AMD EPYC), summing to 4.3 min.", "r²SCAN single point with band energies (16 atoms, 448 k-points, bands at 210 k-points, spin-polarised): 40 s on 16 vCPUs (AMD EPYC).", "Together these used 1.8 vCPU-hours."]}}